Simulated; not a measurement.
{"formula": "HfTi3C2", "space_group": "P-3m1", "property": "electric field gradients and quadrupole couplings", "method": {"name": "r²SCAN", "program": "dft", "known_error": "In our tests on 74 crystals, 83 quadrupole couplings of various elements lay typically 10% from the measured ones, and within 25% four times in five, though small ones can be far off."}, "notes": ["The gradients are for atoms at rest. Vzz is the tensor's principal value of largest size. A coupling is the size of eQVzz/h, for the isotope's tabulated quadrupole moment Q (Stone, IAEA, INDC(NDS)-0833, 2021). A site's number counts its element's sites in the structure's order.", "Spin–orbit coupling is left out, which can move the gradients at and beside Hf. In our tests it moved some heavy elements' by next to nothing, and Bi's in Bi₂Se₃ by over half."], "caution": "Some of these results are doubtful; see the notes after them.", "structure": {"cell": {"a": 6.227, "c": 5.04}, "sites": [["Hf", "2d", "1/3", "2/3", 0.2615], ["Ti", "6i", 0.1668, 0.8332, 0.774], ["C", "1a", 0, 0, 0], ["C", "3e", 0.5, 0, 0]], "relaxed_in": "r²SCAN", "starting_structure": "a calculated one from the Alexandria database"}, "values": {"sites": {"Hf": {"Vzz_1e21_V_per_m2": -1.05, "asymmetry": 0.0, "isotope": "177Hf", "quadrupole_coupling_size_MHz": 85.2, "highest_NQR_line_MHz": 18.3}, "Ti": {"Vzz_1e21_V_per_m2": 1.59, "asymmetry": 0.27, "Vzz_axis": "at 52° to its shortest bond (to C)", "isotope": "49Ti", "quadrupole_coupling_size_MHz": 9.51, "highest_NQR_line_MHz": 2.02}, "C1": {"Vzz_1e21_V_per_m2": 0.1, "asymmetry": 0.0}, "C2": {"Vzz_1e21_V_per_m2": 0.29, "asymmetry": 0.29}}}, "ground_state": {"method": "r²SCAN", "program": "dft", "energy_above_hull_meV_per_atom": 67, "magnetic_order": "none"}, "notes_on_the_results": {"notes": ["At Hf, C1 and C2, a coarser mesh of k-points may change the gradient by up to a quarter, or by 0.04 × 10²¹ V/m² where it is small."]}, "run_times": {"this_property": ["r²SCAN single point with electric field gradients (12 atoms, 1,300 k-points): 12 s on 16 vCPUs (AMD EPYC).", "r²SCAN single point with electric field gradients (12 atoms, 640 k-points): 23 s on 4 vCPUs (AMD EPYC).", "Together these used 4.7 vCPU-minutes."]}}